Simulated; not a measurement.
{"formula": "CsK3Te2", "space_group": "Pmc2_1", "property": "electric field gradients and quadrupole couplings", "method": {"name": "r²SCAN+rVV10", "program": "dft", "known_error": "In our tests on 74 crystals, 83 quadrupole couplings of various elements lay typically 10% from the measured ones, and within 25% four times in five, though small ones can be far off."}, "notes": ["The gradients are for atoms at rest. Vzz is the tensor's principal value of largest size. A coupling is the size of eQVzz/h, for the isotope's tabulated quadrupole moment Q (Stone, IAEA, INDC(NDS)-0833, 2021). A site's number counts its element's sites in the structure's order.", "Spin–orbit coupling is left out, which can move the gradients at and beside Te. In our tests it moved some heavy elements' by next to nothing, and Bi's in Bi₂Se₃ by over half.", "The remaining notes are on the crystal's structure and ground state.", "The gap in r²SCAN+rVV10 is typically 20 to 30% too narrow, by our tests.", "With spin–orbit coupling a gap in r²SCAN+rVV10 is usually too narrow, so it needn't be nearer the real one than the gap without."], "caution": "Some of these results are doubtful; see the notes after them.", "values": {"sites": {"Cs": {"Vzz_1e21_V_per_m2": 5.84, "asymmetry": 0.08, "isotope": "133Cs", "quadrupole_coupling_size_MHz": 0.484, "highest_NQR_line_MHz": 0.104}, "K1": {"Vzz_1e21_V_per_m2": -0.69, "asymmetry": 0.96, "Vzz_axis": "at 25° to its shortest bond (to Te)", "isotope": "39K", "quadrupole_coupling_size_MHz": 1.0, "highest_NQR_line_MHz": 0.575}, "K2": {"Vzz_1e21_V_per_m2": -0.77, "asymmetry": 0.66, "Vzz_axis": "at 54° to its shortest bond (to Te)", "isotope": "39K", "quadrupole_coupling_size_MHz": 1.12, "highest_NQR_line_MHz": 0.598}, "K3": {"Vzz_1e21_V_per_m2": 0.59, "asymmetry": 0.24, "Vzz_axis": "at 28° to its shortest bond (to Te)", "isotope": "39K", "quadrupole_coupling_size_MHz": 0.866, "highest_NQR_line_MHz": 0.437}, "Te1": {"Vzz_1e21_V_per_m2": 3.15, "asymmetry": 0.16}, "Te2": {"Vzz_1e21_V_per_m2": -4.18, "asymmetry": 0.97}}}, "structure": {"cell": {"a": 5.512, "b": 10.391, "c": 8.907}, "sites": [["Cs", "2a", 0, 0.0597, 0], ["K", "2a", 0, 0.3273, 0.3728], ["K", "2b", 0.5, 0.177, 0.676], ["K", "2b", 0.5, 0.4312, 0.0451], ["Te", "2a", 0, 0.3628, 0.7607], ["Te", "2b", 0.5, 0.1491, 0.2829]], "relaxed_in": "r²SCAN+rVV10", "starting_structure": "a calculated one from the Alexandria database"}, "ground_state": {"method": "r²SCAN+rVV10", "program": "dft", "energy_above_hull_meV_per_atom": 8, "magnetic_order": "none"}, "notes_on_the_results": {"notes": ["Where the asymmetry is near 1, Vzz's sign and axis say little."]}, "run_times": {"this_property": ["r²SCAN+rVV10 single point with electric field gradients (12 atoms, 90 k-points): 80 s on 4 vCPUs (Intel Xeon)."]}}